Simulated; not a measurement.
{"material": "A free film of polar orthorhombic (Pca2₁) Hf0.5Zr0.5O2 with (010) faces, 6 layers of cations thick, at its crystal's own lattice, with 3 × (H2O taken up) on each face of the cell", "series": ["A free film of polar orthorhombic (Pca2₁) Hf0.5Zr0.5O2 with (010) faces, 6 layers of cations thick, at its crystal's own lattice, with both faces ended alike. What changes is the ending.", "A free film of a compound in the phase polar orthorhombic (Pca2₁) with (010) faces, 6 layers of cations thick, at its crystal's own lattice, with 3 × (H2O taken up) on each face of the cell. What changes is the compound.", "A free film of Hf0.5Zr0.5O2 with faces that come from the fluorite cube's {100}, 6 layers of cations thick, at its crystal's own lattice, with 3 × (H2O taken up) on each face of the cell. What changes is the phase and its face.", "A free film of polar orthorhombic (Pca2₁) Hf0.5Zr0.5O2 with (010) faces, 6 layers of cations thick, at its crystal's own lattice, with n × (H2O taken up) on each face of the cell. What changes is the number n."], "method": "Plane-wave PAW DFT in VASP 6.6.1, with static nuclei and a 600 eV cutoff, on a neutral periodic film of Zr6Hf6O30H12 with 14 Å of vacuum and a dipole correction. It was cut from the crystal's r²SCAN+rVV10 structure (indexed on a cell of 5.248, 5.039 and 5.061 Å at 90.0°, 90.2° and 90.0°), with a face of 5.061 × 5.248 Å at 90.2°. Hf and Zr fill alternate planes, which cross the film. Energies are on a 2×2 k-mesh that is shifted off Γ. Levels are on a 2×2 one with Γ, which can miss a band's edge, and so are HSE06's energies, as differences from r²SCAN+rVV10's. One-shot HSE06 is HSE06's energy and levels on r²SCAN+rVV10's orbitals, without self-consistency. There is no vibrational energy, substrate or electrode. The learned potential PET-MAD, with an electrostatic term of ours, relaxed 633 arrangements of a face on 1 cut of the crystal, with the inside held, and then 47 whole films. It also relaxed 9 starts made from the forms that like films take at another thickness or strain, in a smaller cell or in a like compound, or from its own with Hf and Zr exchanged. This film comes from such a start. With steps from PET-MAD, r²SCAN+rVV10 relaxed 5 structures, and this is the lowest that keeps the phase. The others ended +0.12, +0.24, +0.25 and +0.26 eV from it. No larger cell was searched, and no other phase unless this film or a like one fell into it. Every atom was free, with no symmetry. The other functionals' values are single points on that structure and on its crystal's. By our own marks, a film keeps its phase if at most a twentieth of its middle layers' bonds break, as few are new, and as vectors they lie within 0.35 Å of the crystal's on average. A bond that moves by over 1.2 Å counts as broken.", "known_errors": ["r²SCAN+rVV10's adsorption energies of water, with no vibrations, against 10 heats measured on oxides' powders: 39% off on average (our mark is 25%), and 10 are too large in size; the changes between them are 59% off (mark 50%), and 26 of 33 go the right way. This missed our marks.", "r²SCAN+rVV10's adsorption energies of water and ammonia, with no vibrations, against 6 from thermal desorption off single faces of TiO2 and MgO: 24% off on average (our mark is 25%), and 5 are too large in size; the changes between them are 40% off (mark 50%), and 6 of 6 go the right way. This met our marks.", "r²SCAN+rVV10's surface energies with water, against 7 measured on powders: 62% off on average (our mark is 25%), and 0 are too large in size; the changes between them are 92% off (mark 50%), and 13 of 17 go the right way. This missed our marks.", "The crystals' ionisation energies in HSE06, one-shot or self-consistent, against 9 from photoemission on oxides and GaN: 7% off on average (our mark is 10%), and 3 are too large in size; the changes between them are 71% off (mark 50%), and 24 of 27 go the right way. This missed our marks.", "A search with twice the effort, from another seed, found a lower form, by over 0.02 J/m², in 3 of 34 films with an ending or moved ions that keep their phase. The largest gain was 0.09 J/m², or 8% of their mean surface energy.", "The records give the forms so found, but a film with no such start may have missed as much.", "With hydrogen on the faces, the levels depend on which of several nearly tied arrangements is lowest. In 33 of our first 94 watered films with several forms, those within 0.1 eV of each other differed by over 0.5 eV in the vacuum's step, and by up to 1.9 eV, or 30% of an ionisation energy.", "In PBEsol, Quantum ESPRESSO's energies for each area differ from VASP's by 1.1% on average, in 82 of our bare films.", "On average over the 306 of our bare Hf0.5Zr0.5O2 films that had both, one-shot HSE06 differs from self-consistent HSE06 by 0.2% in the energy for each area, +0.05 eV (+0.6%) in the ionisation energy and +0.13 eV (+2.4%) in the gap."], "doubts": ["Some of these results are doubtful; see the notes after them."], "thickness_at_the_crystal's_density_nm": 1.51, "r²SCAN+rVV10_phase": "Of the 40 bonds that its middle has as cut, it has broken 0, and it has made 0 new. As vectors they lie 0.04 Å from the crystal's. The coordination there is 6.8. So it keeps its phase.", "energies": {"about": "The film's energy over that of its crystal and the gases, for the area of its two faces, so it's their mean. The cell takes up 6 H2O, as free molecules at 0 K.", "surface_energy_J_per_m2": {"r²SCAN+rVV10": -0.547, "r²SCAN": -0.518, "PBEsol": -0.577, "LDA": -1.046, "one-shot HSE06": -0.329, "HSE06": -0.338}, "the_compound's_usual_phase": "monoclinic (P2₁/c)", "the_film's_energy_over_that_phase's_crystal_and_the_gases_meV_per_cation": {"r²SCAN+rVV10": -112.5, "r²SCAN": -88.5, "PBEsol": -104.3, "LDA": -245.8, "one-shot HSE06": -24.8, "HSE06": -26.8}, "its_own_crystal's_part_of_that_meV_per_cation": {"r²SCAN+rVV10": 38.7, "r²SCAN": 54.6, "PBEsol": 55.2, "LDA": 43.3, "one-shot HSE06": 66.1, "HSE06": 66.5}, "coverage": "11.29 × (H2O taken up) per nm²", "energy_of_the_change_from_the_bare_film_eV": {"for": "each (H2O taken up)", "r²SCAN+rVV10": -1.519, "r²SCAN": -1.37, "PBEsol": -1.317, "LDA": -1.697, "one-shot HSE06": -1.195, "HSE06": -1.197, "methods_agree_on_the_sign": "yes"}}, "r²SCAN+rVV10_stress": {"about": "The film's stress beyond its crystal's, as the mean of its two faces. It's positive where a face would shrink, and x is along the cell's first axis.", "surface_stress_N_per_m": {"xx": -1.35, "yy": -0.87, "xy": -0.17}}, "r²SCAN+rVV10_polarisation": {"cations'_mean_shift_against_the_anions_along_x_y_and_the_normal_A": {"in_the_crystal": [-0.288, 0.015, 0.0], "in_the_film's_middle": [-0.302, 0.014, 0.0]}, "about_that_shift": "The film's is the crystal's, plus the mean change in each middle cation's offset from the centre of the 8 anions that are its nearest in the unstrained crystal.", "that_shift_in_the_middle_along_the_crystal's_as_percent_of_it": 105}, "levels_eV": {"the_top's_vacuum_over_the_bottom's": {"r²SCAN+rVV10": 0.06, "r²SCAN": 0.06, "PBEsol": 0.06, "LDA": 0.06, "HSE06": 0.06}, "about_the_edges": "Against the vacuum beside each face. The film's own edges are its last filled and first empty levels, wherever in the film they lie. The crystal's edges are those of the bulk, placed by the mean potential at the middle layers' cations, so they leave out surface states and confinement.", "the_film's_own_edges": {"r²SCAN+rVV10": {"top": {"ionisation_energy": 6.47, "electron_affinity": 1.85}, "bottom": {"ionisation_energy": 6.41, "electron_affinity": 1.79}, "gap": 4.61}, "one-shot HSE06": {"top": {"ionisation_energy": 7.22, "electron_affinity": 1.38}, "bottom": {"ionisation_energy": 7.17, "electron_affinity": 1.32}, "gap": 5.85}, "HSE06": {"top": {"ionisation_energy": 7.27, "electron_affinity": 1.51}, "bottom": {"ionisation_energy": 7.21, "electron_affinity": 1.45}, "gap": 5.76}}, "the_crystal's_edges": {"r²SCAN+rVV10": {"top": {"ionisation_energy": 6.41, "electron_affinity": 1.83}, "bottom": {"ionisation_energy": 6.35, "electron_affinity": 1.77}, "gap": 4.57}, "one-shot HSE06": {"top": {"ionisation_energy": 7.16, "electron_affinity": 1.36}, "bottom": {"ionisation_energy": 7.1, "electron_affinity": 1.31}, "gap": 5.8}, "HSE06": {"top": {"ionisation_energy": 7.21, "electron_affinity": 1.5}, "bottom": {"ionisation_energy": 7.15, "electron_affinity": 1.44}, "gap": 5.71}}, "change_in_the_crystal's_ionisation_energy_from_the_bare_film_as_the_faces'_mean": {"r²SCAN+rVV10": -1.34, "one-shot HSE06": -1.35, "HSE06": -1.29, "methods_agree_on_the_sign": "yes"}}, "r²SCAN+rVV10_structure": {"about": "Coordinations are Hoppe's effective ones, with their weighted bond lengths. An anion's charge is Bader's, with its hydrogens'. A face's anions are those down to 1.2 Å under its outer layer of cations.", "space_group_within_0.05_A": "P1", "its_cut_leaves_two_like_faces": true, "the_crystal": {"coordination": 6.8, "bond_A": 2.139, "bader_charge_e": 2.67, "anions": ["4 O on 3 cations at 2.11 Å, -1.33 e", "4 O on 4 cations at 2.18 Å, -1.34 e"]}, "layers_of_cations_from_the_top": {"coordination": [6.8, 6.8, 6.8, 6.8, 6.8, 6.8], "bond_A": [2.135, 2.14, 2.141, 2.141, 2.14, 2.135], "bader_charge_e": [2.68, 2.67, 2.67, 2.67, 2.67, 2.68]}, "spacings_between_them_A": [2.303, 2.695, 2.334, 2.695, 2.305], "their_changes_from_the_crystal's_percent": [-1.7, 0.0, -0.4, 0.0, -1.7], "each_face's_anions_and_any_foreign_ones_inside": {"top": ["2 O on 4 cations at 2.17 Å, -1.34 e", "2 OH on 1 cation at 2.02 Å, -0.66 e", "2 OH on 2 cations at 2.15 Å, -0.68 e", "1 OH2 on 0 cations, -0.00 e"], "bottom": ["2 O on 4 cations at 2.17 Å, -1.34 e", "2 OH on 1 cation at 2.02 Å, -0.66 e", "2 OH on 2 cations at 2.15 Å, -0.68 e", "1 OH2 on 0 cations, -0.01 e"]}, "cell_A": [[5.061, 0.0, 0.0], [-0.019, 5.248, 0.0], [0.0, 0.0, 34.1]], "fractional_positions": {"H": "0.2271 0.0119 0.7948; 0.9898 0.9861 0.7662; 0.2741 0.5211 0.7557; 0.6078 0.2126 0.7431; 0.2987 0.9179 0.7320; 0.8021 0.5251 0.7288; 0.2992 0.4598 0.2696; 0.8027 0.0831 0.2686; 0.1196 0.7922 0.2572; 0.7762 0.4746 0.2431; 0.4889 0.0216 0.2353; 0.7189 0.9993 0.2052", "O": "0.1386 0.8904 0.7782; 0.7737 0.1285 0.7355; 0.3328 0.4104 0.7348; 0.8609 0.6235 0.7065; 0.3396 0.8931 0.7041; 0.4975 0.2701 0.6540; 0.9985 0.2391 0.6539; 0.9974 0.7598 0.6407; 0.4948 0.7479 0.6405; 0.6196 0.1268 0.5857; 0.1229 0.3711 0.5848; 0.1230 0.8711 0.5630; 0.6206 0.6271 0.5620; 0.0033 0.2404 0.5062; 0.4999 0.2679 0.5062; 0.0034 0.7406 0.4940; 0.4999 0.7681 0.4939; 0.6199 0.1282 0.4379; 0.1234 0.3721 0.4374; 0.1221 0.8723 0.4153; 0.6205 0.6280 0.4145; 0.9978 0.2616 0.3596; 0.4943 0.2499 0.3593; 0.0007 0.7389 0.3463; 0.4955 0.7701 0.3463; 0.8428 0.1088 0.2964; 0.3564 0.3790 0.2935; 0.2803 0.8805 0.2657; 0.8348 0.5881 0.2638; 0.6354 0.1190 0.2225", "Zr": "0.7375 0.9735 0.6815; 0.7504 0.4727 0.6131; 0.7518 0.9720 0.5345; 0.7520 0.4722 0.4657; 0.7488 0.9739 0.3868; 0.7409 0.4770 0.3190", "Hf": "0.2391 0.5332 0.6803; 0.2494 0.0359 0.6136; 0.2519 0.5369 0.5341; 0.2516 0.0371 0.4660; 0.2509 0.5367 0.3868; 0.2359 0.0348 0.3195"}}, "notes_on_the_results": {"doubts": ["The bare film that its change counts from is only metastable, 0.40 J/m² over one that has left the phase, in r²SCAN+rVV10.", "Some of its molecules are on no cation, and can turn at little cost, so its levels and the vacuum's step are those of just one of many nearly tied arrangements."]}, "run_times": ["a crystal's r²SCAN+rVV10 relaxation in VASP, with steps from PET-MAD, 2 runs (12 atoms): 255 to 281 s each on 16 vCPUs (AMD EPYC, Intel Xeon).", "a search of the faces with the learned potential PET-MAD, 5 runs (36 to 54 atoms): 166 to 531 s each on 16 vCPUs (AMD EPYC, Intel Xeon).", "a film's r²SCAN+rVV10 relaxation in VASP, with steps from PET-MAD, 10 runs (36 to 54 atoms): 579 to 1,579 s each on 16 vCPUs (AMD EPYC, Intel Xeon).", "relaxations with the learned potential PET-MAD, 10 runs (36 to 54 atoms): 28 to 117 s each on 8 vCPUs (AMD EPYC, Intel Xeon).", "a film's single points in VASP, in r²SCAN+rVV10, r²SCAN, PBEsol and the LDA, with Bader's charges by critic2, 2 runs (36 to 54 atoms): 504 to 828 s each on 16 vCPUs (Intel Xeon).", "a film's one-shot HSE06 single point in VASP, after one in r²SCAN+rVV10, 2 runs (36 to 54 atoms): 392 to 567 s each on 16 vCPUs (AMD EPYC, Intel Xeon).", "a film's HSE06 single point in VASP, after one in r²SCAN+rVV10, 2 runs (36 to 54 atoms): 1,589 to 2,859 s each on 32 vCPUs (AMD EPYC, Intel Xeon).", "a crystal's single points in VASP, in r²SCAN+rVV10, r²SCAN, PBEsol and the LDA, with Bader's charges by critic2 (12 atoms): 218 s on 8 vCPUs (AMD EPYC).", "a crystal's one-shot HSE06 single point in VASP, after one in r²SCAN+rVV10, 3 runs (12 atoms): 122 to 210 s each on 8 vCPUs (AMD EPYC).", "a crystal's HSE06 single point in VASP, after one in r²SCAN+rVV10 (12 atoms): 890 s on 16 vCPUs (AMD EPYC).", "a crystal's single points in VASP, in r²SCAN+rVV10, r²SCAN, PBEsol and the LDA, with Bader's charges by critic2, 2 runs (12 atoms): 169 to 322 s each on 16 vCPUs (AMD EPYC).", "a crystal's HSE06 single point in VASP, after one in r²SCAN+rVV10, 2 runs (12 atoms): 929 to 1,161 s each on 32 vCPUs (AMD EPYC).", "a molecule's r²SCAN+rVV10 relaxation in VASP, and its single points in the other functionals (3 atoms): 457 s on 16 vCPUs (AMD EPYC)."]}